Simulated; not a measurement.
{"fragment": "cyclo[C(CH3)(NCH3)N(CH3)Si]", "formula": "SiC4H9N2", "face": "NiSi(010)", "about": "Part of a network of reactions for the thermal atomic layer deposition of NiSi on itself. The slab was cut from the crystal at rev-vdW-DF2's lattice (a = 5.156, b = 3.364, c = 5.600 Å), and is 6.7 Å thick, with its lowest 40% of atoms held and Ni and Si outermost. In rev-vdW-DF2 its surface energy is 16% above that of the lowest face that was tried, (111), at chemical potentials midway between those of the film's equilibria with its two neighbouring solids. In rev-vdW-DF2's tests of this slab with Cl, CO and an adatom, a finer k-mesh than the energies' moved an energy of adsorption by up to 0.01 eV (0.9%), a wider cell (where the site was the same) by 0.05 eV (3.9%), and more held layers by 0.03 eV (2.3%), where the percentages are of those energies' mean size. Large adsorbates in the wide cell also shift the top atoms sideways, by up to 0.5 Å, which those tests don't cover. ", "method": "Plane-wave PAW DFT. rev-vdW-DF2 made the structures and vibrations, from starts that learned potentials proposed, and r²SCAN+rVV10, optB88-vdW and RPBE are single points on those structures. optB88-vdW is close kin to rev-vdW-DF2, so their agreement shows little, and RPBE has no dispersion, so it binds large fragments too weakly. A star marks what is adsorbed. Each fragment is alone in its cell on a clean face, where a film that grows is crowded and rough. Energies are electronic, with no zero-point energy unless they say so. The slab is Ni40Si40, with its lowest 32 atoms held, in a cell of 1.16 nm² by 25 Å, with a dipole correction. Its k-mesh is 2×2 shifted for structures and 3×3 shifted for energies, which are extrapolated from a Gaussian smearing of 0.2 eV. Each energy had a search for lower electronic states. rev-vdW-DF2's also tested for a magnet, and the other methods have spin only where it found one. Free molecules and solids were relaxed in rev-vdW-DF2 too, in cells and meshes of their own, and each method has one cutoff for them and the slab. Atoms count as bonded within 1.22 times the sum of their covalent radii plus 0.1 Å, and hollows of different stacking aren't told apart. Wavenumbers are with the slab held still, so by the reduced mass the stretch of a bond to one of its atoms is too low, by up to about half where that atom is much the lighter.", "search": "The learned potential PET-MAD relaxed 112 starts, which were made by docking it at random sites. It then tried 96 changes to the lowest. Another learned potential relaxed 144 more starts. DFT relaxed 7 of the proposed structures.", "known_errors": ["Against 9 binding energies of H, O and small molecules on Ru, Rh and Ir, derived from measurements, the mean absolute error was 0.33 eV (29% of the mean size) in rev-vdW-DF2, 0.49 (43%) in r²SCAN+rVV10, 0.33 (29%) in optB88-vdW and 0.29 (25%) in RPBE. In rev-vdW-DF2, all of them were too strong. RPBE's error is mostly that of NH₃ and two alkanes, which it binds too weakly or not at all. In rev-vdW-DF2, 7 differences between them of over 0.2 eV (0.61 on average) were 25% off, and 100% had the right sign. So rev-vdW-DF2 missed our pass mark (0.2 eV and 25%, with differences under 50% off and 85% right in sign). Trends between faces are barely tested. No measured case had a halogen, a precursor or a large ligand, or was on Mo or a compound.", "A random 75 early fragments were searched again, about three times as hard and from another seed. In rev-vdW-DF2 that found a state over 0.1 eV lower (3% of a mean formation energy) in 6 of them, by at most 0.8 eV. The larger ones among them had had about 50 to 65 starts on PET-MAD, where later ones have 112."], "first_starts_that_became_something_else_on_PET-MAD": {"SiN(C(CH3)(NCH3))(CH3)*": 50, "[CH3][N]1[Si]2[N]([CH3])[C]12[CH3]*": 20, "Me-amd* + Si*": 12, "cyclo[C(CH3)N(CH3)SiN(CH3)]*": 2, "others": 1}, "formation_energy_eV": {"reaction": "4 CH4(g) + 2 NH3(g) + SiH4(g) → cyclo[C(CH3)(NCH3)N(CH3)Si]* + 8.5 H2(g)", "rev-vdW-DF2": 2.82, "r²SCAN+rVV10": 3.2, "optB88-vdW": 2.86, "RPBE": 5.24, "range": "2.42 eV, 69% of their mean size (0.38 eV without RPBE)", "signs": "agree"}, "in_rev-vdW-DF2": {"bonded": "N to 1 Si; C to 1 Si; Si to 2 Ni and 3 Si", "bonds_to_the_slab_Å": {"N5–Si(s)": [1.76], "C6–Si(s)": [2.06], "Si11–Ni(s)": [2.24, 2.33], "Si11–Si(s)": [2.31, 2.78, 2.84]}, "own_bonds_Å": {"C1–N5": 1.46, "N5–C6": 1.47, "C6–C7": 1.53, "C6–N12": 1.49, "Si11–N12": 1.73, "N12–C13": 1.46}, "bader_charge_e": -0.9, "bader_charges_e": {"C1": 0.33, "N5": -1.4, "C6": 0.09, "C7": 0.02, "Si11": 1.05, "N12": -1.4, "C13": 0.33}, "work_function_eV": {"clean": 5.01, "with_it": 4.19}, "d_band_centre_of_the_bonded_atoms_when_clean_eV": -1.77, "largest_move_of_a_slab_atom_Å": 0.22, "poses_and_their_eV_above_it_on_the_structures_mesh": [["N to 1 Si; C to 1 Si; Si to 2 Ni and 3 Si", 0.0], ["N to 1 Si; C to 1 Ni; Si to 2 Ni and 2 Si", 0.12], ["N to 1 Si; C to 1 Ni; Si to 2 Ni and 3 Si", 0.19], ["N to 1 Si (×2); Si to 2 Ni", 0.34], ["N to 1 Si; C to 1 Ni; Si to 2 Ni and 1 Si", 0.52]], "structure_Å": "C1 0.00 0.00 2.60; H2 1.05 -0.33 2.63; H3 -0.61 -0.86 2.29; H4 -0.31 0.28 3.62; N5 -0.21 1.09 1.64; C6 0.32 2.42 1.95; C7 1.52 2.40 2.89; H8 1.91 3.42 3.01; H9 2.32 1.76 2.49; H10 1.24 2.02 3.89; Si11 -1.51 3.99 1.11; N12 -0.74 3.32 2.50; C13 -1.51 2.84 3.66; H14 -2.03 1.89 3.45; H15 -2.26 3.60 3.92; H16 -0.85 2.71 4.53; Si(s) -1.11 0.86 0.15; Si(s) 1.00 3.23 0.18; Si(s) -1.97 4.10 -1.69; Si(s) -1.05 6.00 0.08; Ni(s) -3.30 4.96 -0.01; Ni(s) -2.65 2.52 -0.15"}, "doubts": ["Some of these results are doubtful; see the notes after them."], "notes_on_the_results": {"doubts": ["In DFT 1 of its 7 starts didn't stay whole, and the lowest of those became SiN(C(CH3)(NCH3))(CH3)*, so this minimum may be a high and short-lived one, whose energy is no guide to how strongly the face binds it."]}, "run_times": ["a search for a fragment's poses with the learned potential PET-MAD (96 atoms): 1,240 s on 16 vCPUs (AMD EPYC).", "relaxations with a learned potential, and not DFT (96 atoms): 31 s on one shared H100.", "rev-vdW-DF2 relaxation of a slab, 8 runs (80 to 96 atoms): 40 to 424 s each on 16 vCPUs (AMD EPYC, Intel Xeon).", "rev-vdW-DF2 single point on a slab, with a search for lower electronic states, 3 runs (80 to 96 atoms): 38 to 545 s each on 16 vCPUs (AMD EPYC, Intel Xeon).", "r²SCAN+rVV10 single point on a slab, with a search for lower electronic states, 2 runs (80 to 96 atoms): 334 to 477 s each on 16 vCPUs (Intel Xeon).", "optB88-vdW single point on a slab, with a search for lower electronic states, 2 runs (80 to 96 atoms): 35 to 48 s each on 16 vCPUs (AMD EPYC).", "RPBE single point on a slab, with a search for lower electronic states, 2 runs (80 to 96 atoms): 28 to 58 s each on 16 vCPUs (AMD EPYC, Intel Xeon).", "rev-vdW-DF2 force constants of an adsorbate by finite differences in the DFT code, 3 runs (96 atoms): 419 to 851 s each on 16 vCPUs (AMD EPYC)."]}